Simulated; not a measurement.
{"material": "amorphous Si₀.₆Zr₀.₄O₂ on InAlAs₂", "family": "amorphous insulators on silicon, germanium and other cubic channels", "design": {"channel": "InAlAs2", "host": "Si", "guest": "Zr", "share": 0.4, "nitrogen": 0}, "what": "one periodic stack of amorphous Si₀.₆Zr₀.₄O₂ and InAlAs₂(001), with two interfaces", "formula": "Al24In24Zr20As40O112Si30", "method": "A stack is periodic, with two abrupt interfaces on InAlAs₂(001), and has no native oxide, interlayer, hydrogen or fixed charge. Both of the channel's faces end in Al and In. The insulator has just enough extra anions to take the electrons of the faces' cut bonds. The channel is an unstrained, ordered cell of eight atoms, and not a random alloy. The insulator was melted and quenched between the faces by the learned potential PET-MAD, with every mass set to 25 u, under restraints that keep the channel whole, its back bonds free of anions, the anions apart and the film unpolarised. Then r²SCAN relaxed it for up to about eight steps at one k-point, with the channel's inner planes held, and lined up the two sides by the potentials at their atoms. The insulator's edges are medians over 6 cells of the glass alone, which PET-MAD quenched and r²SCAN relaxed. They are from PBE0 with 1/ε∞ of exact exchange, in one snapshot of PET-MAD's zero-point and 300 K vibrations. The channel's edges are HSE06's at r²SCAN's lattice, with the valence edge raised as spin–orbit coupling raises r²SCAN's. The code is our DFT code, but for the channel's lattice and spin–orbit shift and the glass's ε∞, which are VASP's.", "check_against_measurements": {"summary": "This method failed its check, against internal photoemission from one group on 12 channels and photoemission from seven groups on silicon. Between channels, a change in the insulator's conduction edge over the channel's valence edge was 0.68 eV off (root mean square), where 0.5 was allowed and predicting no change gives 0.70. A change of insulator was 0.69 eV off for electrons, against 0.64, and 0.87 for holes, against 0.92. Without silica, both were about twice as far off as predicting no change. Against internal photoemission, the conduction edges of insulators other than silica lay 0.5 eV too low on silicon, on average, and 0.5 eV too high on germanium. Barriers for holes were 0.7 eV too high on average, and Al₂O₃'s and HfO₂'s on silicon 0.9 to 2.3 eV too high. Nine of the alloy channels weren't compared, SiGe among them. The channel's gap, which the barrier for electrons subtracts, is unchecked, as are the density, the permittivity and the bonds.", "properties": {}}, "caveats": ["The potential feels no long-range field, and it sets where the ions near the interface end up, and so the interface's dipole. Melting eight pairs again in r²SCAN moved their mean barriers by up to 0.7 eV, and the standard errors leave that out.", "A stack has a gap if r²SCAN gives it over 0.3 eV at its one k-point. The others are averaged in, and the mean is unsound if they are the majority.", "By our own rule, a cell is partly crystallised if its cations' strongest Bragg peak is over half a perfect crystal's. Glassy ones have 0.15 to 0.4 of it, and some lie between.", "The hybrid's gaps of these glasses can miss those of real films by about 2 eV either way. Silica's is 9.9 eV against a measured 8.9 (Afanas'ev and Stesmans, 2000)."], "this_stack": {"electron_barrier_ev": 2.375, "hole_barrier_ev": 4.012, "r2scan_gap_at_one_k_point_ev": 1.862}, "mean_of_all_stacks": {"electron_barrier_ev": 2.456, "hole_barrier_ev": 3.929, "percent_with_a_gap": 100.0}, "partly_crystallised": false, "strongest_bragg_peak_of_the_cations": 0.143, "mean_atom_of_the_channel_faces": {"bonds_to_insulator_anions": 2.188, "bonds_to_insulator_cations": 0.062, "bonds_along_the_face": 0.0, "share_with_under_four_bonds": 0.0}, "largest_force_left_ev_angstrom": 0.541, "quench_ps": 13.8, "structure_from_learned_potential": {"lattice_angstrom": [[11.771, 0.0, 0.0], [0.0, 11.771, 0.0], [0.0, 0.0, 32.456]], "sites_fractional": [["Al", 0.0007, 0.0047, 0.449], ["In", 0.237, 0.2266, 0.4439], ["Al", 0.0201, 0.5122, 0.4612], ["In", 0.239, 0.7073, 0.4464], ["Al", 0.5077, 0.9893, 0.4623], ["In", 0.7536, 0.2228, 0.4465], ["Al", 0.553, 0.5217, 0.4676], ["In", 0.7841, 0.8033, 0.455], ["As", 0.1084, 0.3763, 0.4083], ["As", 0.3944, 0.1094, 0.4094], ["As", 0.1155, 0.8656, 0.4096], ["As", 0.3924, 0.6036, 0.4044], ["As", 0.6192, 0.3757, 0.4132], ["As", 0.893, 0.1169, 0.399], ["As", 0.6144, 0.8733, 0.4083], ["As", 0.8896, 0.6307, 0.4154], ["Al", 0.002, 0.2538, 0.3604], ["In", 0.2491, 0.9941, 0.3634], ["Al", 0.998, 0.7469, 0.3639], ["In", 0.2467, 0.496, 0.3613], ["Al", 0.5008, 0.2508, 0.365], ["In", 0.7432, 0.9928, 0.3606], ["Al", 0.4965, 0.7442, 0.3638], ["In", 0.753, 0.5039, 0.366], ["As", 0.1142, 0.125, 0.3173], ["As", 0.3858, 0.375, 0.3173], ["As", 0.1142, 0.625, 0.3173], ["As", 0.3858, 0.875, 0.3173], ["As", 0.6142, 0.125, 0.3173], ["As", 0.8858, 0.375, 0.3173], ["As", 0.6142, 0.625, 0.3173], ["As", 0.8858, 0.875, 0.3173], ["Al", 0.0, 0.0, 0.272], ["In", 0.25, 0.25, 0.272], ["Al", 0.0, 0.5, 0.272], ["In", 0.25, 0.75, 0.272], ["Al", 0.5, 0.0, 0.272], ["In", 0.75, 0.25, 0.272], ["Al", 0.5, 0.5, 0.272], ["In", 0.75, 0.75, 0.272], ["As", 0.1142, 0.375, 0.2267], ["As", 0.3858, 0.125, 0.2267], ["As", 0.1142, 0.875, 0.2267], ["As", 0.3858, 0.625, 0.2267], ["As", 0.6142, 0.375, 0.2267], ["As", 0.8858, 0.125, 0.2267], ["As", 0.6142, 0.875, 0.2267], ["As", 0.8858, 0.625, 0.2267], ["Al", 0.0, 0.25, 0.1813], ["In", 0.25, 0.0, 0.1813], ["Al", 0.0, 0.75, 0.1813], ["In", 0.25, 0.5, 0.1813], ["Al", 0.5, 0.25, 0.1813], ["In", 0.75, 0.0, 0.1813], ["Al", 0.5, 0.75, 0.1813], ["In", 0.75, 0.5, 0.1813], ["As", 0.1142, 0.125, 0.136], ["As", 0.3858, 0.375, 0.136], ["As", 0.1142, 0.625, 0.136], ["As", 0.3858, 0.875, 0.136], ["As", 0.6142, 0.125, 0.136], ["As", 0.8858, 0.375, 0.136], ["As", 0.6142, 0.625, 0.136], ["As", 0.8858, 0.875, 0.136], ["Al", 0.0093, 0.9928, 0.0908], ["In", 0.2337, 0.2631, 0.093], ["Al", 0.9974, 0.4987, 0.0903], ["In", 0.2566, 0.7476, 0.0888], ["Al", 0.4944, 0.004, 0.0923], ["In", 0.7496, 0.2517, 0.0896], ["Al", 0.4976, 0.5058, 0.0909], ["In", 0.7496, 0.7493, 0.0917], ["As", 0.0943, 0.3654, 0.0418], ["As", 0.3739, 0.1346, 0.0555], ["As", 0.1307, 0.8781, 0.0434], ["As", 0.3949, 0.6275, 0.0396], ["As", 0.6141, 0.3864, 0.0463], ["As", 0.8927, 0.1197, 0.048], ["As", 0.6012, 0.871, 0.0474], ["As", 0.8995, 0.6384, 0.0486], ["Al", 0.0107, 0.2007, 0.9922], ["In", 0.2479, 0.0316, 0.0011], ["Al", 0.0204, 0.7593, 0.9945], ["In", 0.2543, 0.4816, 0.0068], ["Al", 0.4662, 0.2738, 0.0112], ["In", 0.7679, 0.9701, 0.0133], ["Al", 0.5334, 0.7415, 0.9918], ["In", 0.7435, 0.5331, 0.0095], ["Si", 0.6019, 0.1172, 0.5182], ["O", 0.3562, 0.4902, 0.7376], ["Zr", 0.4042, 0.3095, 0.6271], ["Zr", 0.3843, 0.9298, 0.7418], ["O", 0.6857, 0.9419, 0.8718], ["Si", 0.9046, 0.8928, 0.9389], ["O", 0.4159, 0.3542, 0.5639], ["O", 0.2722, 0.9567, 0.699], ["Zr", 0.7036, 0.6632, 0.5498], ["Si", 0.5049, 0.6659, 0.8559], ["O", 0.4838, 0.8083, 0.9485], ["Si", 0.897, 0.2317, 0.6025], ["Si", 0.4023, 0.8271, 0.9093], ["O", 0.759, 0.8143, 0.5206], ["Si", 0.4282, 0.4404, 0.8391], ["O", 0.9997, 0.5791, 0.7848], ["O", 0.5325, 0.7074, 0.5461], ["O", 0.7357, 0.1468, 0.8047], ["O", 0.1196, 0.2502, 0.6917], ["O", 0.8858, 0.3221, 0.5646], ["Si", 0.9524, 0.5883, 0.6023], ["O", 0.5222, 0.916, 0.6887], ["O", 0.3644, 0.0409, 0.9549], ["O", 0.2124, 0.6365, 0.6604], ["Zr", 0.0972, 0.917, 0.5814], ["O", 0.6824, 0.0205, 0.7338], ["Si", 0.2002, 0.9518, 0.6584], ["O", 0.4697, 0.0754, 0.517], ["Zr", 0.9236, 0.1684, 0.8093], ["Si", 0.7071, 0.0275, 0.7823], ["O", 0.1612, 0.3804, 0.7542], ["O", 0.6614, 0.5135, 0.5075], ["O", 0.2119, 0.0551, 0.5486], ["O", 0.8405, 0.9813, 0.7818], ["O", 0.5907, 0.9706, 0.8025], ["O", 0.9538, 0.1994, 0.8739], ["O", 0.13, 0.7929, 0.5499], ["O", 0.8472, 0.7918, 0.912], ["O", 0.6368, 0.0806, 0.4713], ["O", 0.3287, 0.7024, 0.5044], ["Zr", 0.6708, 0.3235, 0.8013], ["Si", 0.9216, 0.9072, 0.7477], ["O", 0.0103, 0.4864, 0.9129], ["Si", 0.1312, 0.1964, 0.647], ["O", 0.57, 0.0405, 0.9255], ["O", 0.7987, 0.2632, 0.6365], ["O", 0.4329, 0.2189, 0.9131], ["O", 0.7074, 0.7435, 0.6793], ["O", 0.0255, 0.2319, 0.6181], ["Zr", 0.5832, 0.4007, 0.5479], ["O", 0.1411, 0.6707, 0.8998], ["Si", 0.4721, 0.1198, 0.9443], ["Si", 0.1072, 0.1105, 0.5224], ["Zr", 0.8223, 0.8422, 0.6466], ["O", 0.1158, 0.6112, 0.4808], ["Si", 0.0321, 0.7007, 0.7666], ["O", 0.3196, 0.4055, 0.8111], ["O", 0.8622, 0.2057, 0.4965], ["O", 0.1137, 0.0573, 0.6505], ["O", 0.0662, 0.24, 0.5284], ["O", 0.0745, 0.6984, 0.7178], ["O", 0.82, 0.3594, 0.8965], ["O", 0.5942, 0.6248, 0.89], ["O", 0.066, 0.071, 0.8311], ["O", 0.0219, 0.2028, 0.7629], ["O", 0.6951, 0.7531, 0.6034], ["O", 0.826, 0.5744, 0.8752], ["Si", 0.5829, 0.0356, 0.7008], ["Si", 0.2953, 0.3877, 0.7629], ["Si", 0.8746, 0.4818, 0.9066], ["O", 0.3595, 0.3448, 0.9834], ["Zr", 0.6672, 0.1411, 0.6126], ["Zr", 0.7302, 0.4306, 0.6343], ["O", 0.9549, 0.4171, 0.494], ["O", 0.0734, 0.5624, 0.5817], ["O", 0.6022, 0.3147, 0.6084], ["O", 0.459, 0.4361, 0.4978], ["O", 0.1897, 0.2231, 0.8983], ["Si", 0.345, 0.3786, 0.5204], ["O", 0.6725, 0.0428, 0.552], ["O", 0.9175, 0.7802, 0.7665], ["O", 0.9556, 0.0059, 0.9176], ["O", 0.046, 0.9586, 0.7563], ["Si", 0.3284, 0.6065, 0.6333], ["O", 0.115, 0.8416, 0.6535], ["O", 0.4563, 0.9189, 0.875], ["Si", 0.7011, 0.6253, 0.7064], ["O", 0.5361, 0.6686, 0.4687], ["O", 0.1279, 0.7628, 0.7941], ["O", 0.0088, 0.0246, 0.541], ["O", 0.8613, 0.3258, 0.8051], ["O", 0.5402, 0.1786, 0.9823], ["O", 0.0516, 0.8311, 0.9437], ["Si", 0.571, 0.903, 0.8468], ["Zr", 0.0879, 0.0907, 0.893], ["O", 0.8669, 0.6393, 0.5684], ["O", 0.4797, 0.9028, 0.5929], ["O", 0.2629, 0.944, 0.6137], ["O", 0.3104, 0.6487, 0.5876], ["O", 0.1128, 0.0875, 0.4726], ["O", 0.0753, 0.6275, 0.9763], ["Zr", 0.4368, 0.6284, 0.721], ["O", 0.2994, 0.9689, 0.7905], ["Zr", 0.562, 0.815, 0.6334], ["O", 0.2535, 0.227, 0.6274], ["Si", 0.1086, 0.5686, 0.9324], ["Si", 0.0965, 0.7072, 0.6694], ["O", 0.3037, 0.2629, 0.5003], ["O", 0.6291, 0.2486, 0.5264], ["O", 0.9171, 0.8868, 0.5919], ["Zr", 0.8765, 0.4783, 0.7652], ["O", 0.8923, 0.9441, 0.4794], ["Si", 0.0626, 0.3041, 0.7325], ["O", 0.954, 0.3822, 0.7229], ["O", 0.6573, 0.5182, 0.6777], ["O", 0.4342, 0.6808, 0.6576], ["Zr", 0.1935, 0.6224, 0.543], ["Zr", 0.8372, 0.9638, 0.542], ["O", 0.5369, 0.3578, 0.8352], ["Si", 0.9411, 0.3, 0.5187], ["O", 0.1345, 0.9012, 0.8722], ["O", 0.8407, 0.1101, 0.5892], ["O", 0.916, 0.2392, 0.9542], ["O", 0.4601, 0.2858, 0.683], ["O", 0.5694, 0.7714, 0.8324], ["O", 0.5831, 0.2689, 0.7525], ["O", 0.3519, 0.2649, 0.7517], ["O", 0.768, 0.9649, 0.9478], ["O", 0.6554, 0.6673, 0.9771], ["O", 0.4738, 0.1391, 0.6021], ["O", 0.2476, 0.4676, 0.528], ["Si", 0.6968, 0.0278, 0.9114], ["O", 0.6986, 0.9505, 0.635], ["O", 0.2114, 0.481, 0.9431], ["Zr", 0.7365, 0.6655, 0.917], ["O", 0.4728, 0.0923, 0.7269], ["O", 0.6216, 0.1311, 0.6696], ["O", 0.8233, 0.5949, 0.7238], ["O", 0.8121, 0.5291, 0.949], ["O", 0.3784, 0.7656, 0.7457], ["O", 0.1169, 0.1186, 0.971], ["O", 0.5931, 0.6457, 0.7369], ["O", 0.7102, 0.467, 0.7791], ["O", 0.885, 0.4897, 0.6273], ["O", 0.4627, 0.8717, 0.4905], ["Si", 0.1497, 0.8065, 0.9085], ["Si", 0.4647, 0.7386, 0.504], ["Zr", 0.3859, 0.0268, 0.5725], ["O", 0.3799, 0.4415, 0.8851], ["O", 0.6633, 0.5141, 0.5862], ["Zr", 0.3079, 0.328, 0.9202], ["O", 0.3946, 0.714, 0.8803], ["O", 0.3628, 0.4741, 0.6382], ["O", 0.7533, 0.1498, 0.9015], ["O", 0.2737, 0.841, 0.9272], ["Si", 0.4693, 0.2364, 0.7288], ["O", 0.8858, 0.907, 0.6992], ["Si", 0.8607, 0.2334, 0.9092], ["O", 0.981, 0.683, 0.6414], ["O", 0.8983, 0.8551, 0.9889], ["O", 0.4661, 0.5687, 0.8241], ["Zr", 0.1435, 0.9271, 0.8064]]}, "structure_after_r2scan": {"lattice_angstrom": [[11.771, 0.0, 0.0], [0.0, 11.771, 0.0], [0.0, 0.0, 32.456]], "sites_fractional": [["Al", 0.9802, 0.0017, 0.4459], ["In", 0.225, 0.2252, 0.4455], ["Al", 0.0079, 0.5094, 0.4584], ["In", 0.2289, 0.7153, 0.4461], ["Al", 0.4884, 0.9944, 0.4616], ["In", 0.7348, 0.2226, 0.4451], ["Al", 0.5276, 0.5224, 0.47], ["In", 0.7683, 0.7975, 0.4525], ["As", 0.105, 0.3762, 0.4081], ["As", 0.383, 0.1134, 0.4095], ["As", 0.1061, 0.8668, 0.4084], ["As", 0.3917, 0.6101, 0.4085], ["As", 0.605, 0.3779, 0.4141], ["As", 0.8792, 0.1225, 0.3982], ["As", 0.6029, 0.877, 0.4085], ["As", 0.8785, 0.6297, 0.4136], ["Al", 0.9994, 0.2524, 0.3603], ["In", 0.2455, 0.9928, 0.3627], ["Al", 0.993, 0.7436, 0.3628], ["In", 0.2497, 0.4964, 0.3626], ["Al", 0.4967, 0.2494, 0.3645], ["In", 0.7388, 0.9892, 0.36], ["Al", 0.4957, 0.7445, 0.3634], ["In", 0.7463, 0.4982, 0.3657], ["As", 0.1142, 0.125, 0.3173], ["As", 0.3858, 0.375, 0.3173], ["As", 0.1142, 0.625, 0.3173], ["As", 0.3858, 0.875, 0.3173], ["As", 0.6142, 0.125, 0.3173], ["As", 0.8858, 0.375, 0.3173], ["As", 0.6142, 0.625, 0.3173], ["As", 0.8858, 0.875, 0.3173], ["Al", 0.0, 0.0, 0.272], ["In", 0.25, 0.25, 0.272], ["Al", 0.0, 0.5, 0.272], ["In", 0.25, 0.75, 0.272], ["Al", 0.5, 0.0, 0.272], ["In", 0.75, 0.25, 0.272], ["Al", 0.5, 0.5, 0.272], ["In", 0.75, 0.75, 0.272], ["As", 0.1142, 0.375, 0.2267], ["As", 0.3858, 0.125, 0.2267], ["As", 0.1142, 0.875, 0.2267], ["As", 0.3858, 0.625, 0.2267], ["As", 0.6142, 0.375, 0.2267], ["As", 0.8858, 0.125, 0.2267], ["As", 0.6142, 0.875, 0.2267], ["As", 0.8858, 0.625, 0.2267], ["Al", 0.0, 0.25, 0.1813], ["In", 0.25, 0.0, 0.1813], ["Al", 0.0, 0.75, 0.1813], ["In", 0.25, 0.5, 0.1813], ["Al", 0.5, 0.25, 0.1813], ["In", 0.75, 0.0, 0.1813], ["Al", 0.5, 0.75, 0.1813], ["In", 0.75, 0.5, 0.1813], ["As", 0.1142, 0.125, 0.136], ["As", 0.3858, 0.375, 0.136], ["As", 0.1142, 0.625, 0.136], ["As", 0.3858, 0.875, 0.136], ["As", 0.6142, 0.125, 0.136], ["As", 0.8858, 0.375, 0.136], ["As", 0.6142, 0.625, 0.136], ["As", 0.8858, 0.875, 0.136], ["Al", 0.0068, 0.9958, 0.0895], ["In", 0.2321, 0.2644, 0.0926], ["Al", 0.9968, 0.5011, 0.0899], ["In", 0.2556, 0.7481, 0.0882], ["Al", 0.4952, 0.0039, 0.092], ["In", 0.7508, 0.2505, 0.0891], ["Al", 0.4983, 0.5045, 0.0902], ["In", 0.7491, 0.75, 0.0909], ["As", 0.0924, 0.3693, 0.0413], ["As", 0.3776, 0.1386, 0.0565], ["As", 0.1278, 0.8781, 0.0422], ["As", 0.3949, 0.6272, 0.0388], ["As", 0.6142, 0.3834, 0.0451], ["As", 0.8967, 0.1265, 0.0439], ["As", 0.6018, 0.8721, 0.0455], ["As", 0.9002, 0.6406, 0.0472], ["Al", 0.0179, 0.2097, 0.9872], ["In", 0.2486, 0.035, 0.0038], ["Al", 0.0208, 0.7594, 0.9917], ["In", 0.2564, 0.4785, 0.0056], ["Al", 0.4675, 0.2709, 0.0087], ["In", 0.7709, 0.9723, 0.0121], ["Al", 0.534, 0.7385, 0.991], ["In", 0.7457, 0.5308, 0.0088], ["Si", 0.5732, 0.1167, 0.5209], ["O", 0.3545, 0.4532, 0.7369], ["Zr", 0.3858, 0.3068, 0.6295], ["Zr", 0.3628, 0.8732, 0.7299], ["O", 0.6893, 0.9397, 0.8703], ["Si", 0.9008, 0.8893, 0.9364], ["O", 0.3784, 0.3659, 0.5669], ["O", 0.2462, 0.9298, 0.6931], ["Zr", 0.6739, 0.6604, 0.5452], ["Si", 0.5079, 0.635, 0.863], ["O", 0.4845, 0.7928, 0.9451], ["Si", 0.8698, 0.2339, 0.6009], ["Si", 0.4015, 0.8127, 0.9065], ["O", 0.7319, 0.8128, 0.5178], ["Si", 0.4153, 0.4174, 0.8406], ["O", 0.9506, 0.5658, 0.7731], ["O", 0.4992, 0.7356, 0.5558], ["O", 0.7142, 0.1228, 0.7989], ["O", 0.1247, 0.2589, 0.6855], ["O", 0.8685, 0.3236, 0.5629], ["Si", 0.9203, 0.5818, 0.5942], ["O", 0.4962, 0.8973, 0.6811], ["O", 0.3811, 0.0043, 0.9646], ["O", 0.1813, 0.6404, 0.6471], ["Zr", 0.0676, 0.9112, 0.5765], ["O", 0.6541, 0.9933, 0.7295], ["Si", 0.1651, 0.9453, 0.6553], ["O", 0.4411, 0.0787, 0.5185], ["Zr", 0.9069, 0.1476, 0.7984], ["Si", 0.6915, 0.0015, 0.7769], ["O", 0.1458, 0.3667, 0.7544], ["O", 0.636, 0.4992, 0.5095], ["O", 0.1797, 0.0501, 0.5442], ["O", 0.8307, 0.9736, 0.7721], ["O", 0.5963, 0.9252, 0.8008], ["O", 0.9377, 0.1825, 0.8626], ["O", 0.1065, 0.7827, 0.5479], ["O", 0.8397, 0.7865, 0.912], ["O", 0.6115, 0.0898, 0.4734], ["O", 0.3102, 0.7064, 0.5057], ["Zr", 0.6437, 0.2961, 0.7951], ["Si", 0.9045, 0.8987, 0.7363], ["O", 0.004, 0.4849, 0.9106], ["Si", 0.1127, 0.191, 0.6428], ["O", 0.5664, 0.033, 0.923], ["O", 0.7645, 0.2698, 0.6321], ["O", 0.3993, 0.1852, 0.9179], ["O", 0.7036, 0.7405, 0.6797], ["O", 0.9981, 0.23, 0.6186], ["Zr", 0.5523, 0.4005, 0.5519], ["O", 0.1401, 0.6616, 0.8975], ["Si", 0.4675, 0.0982, 0.9476], ["Si", 0.0774, 0.1094, 0.5188], ["Zr", 0.7885, 0.8421, 0.6401], ["O", 0.0995, 0.6156, 0.4768], ["Si", 0.9947, 0.6846, 0.7553], ["O", 0.3027, 0.3986, 0.8123], ["O", 0.838, 0.2082, 0.4961], ["O", 0.0857, 0.0574, 0.6537], ["O", 0.0443, 0.2398, 0.5259], ["O", 0.0444, 0.6781, 0.7078], ["O", 0.8243, 0.355, 0.8895], ["O", 0.5809, 0.5819, 0.8996], ["O", 0.0504, 0.0487, 0.8193], ["O", 0.008, 0.1855, 0.7526], ["O", 0.6731, 0.7464, 0.6009], ["O", 0.8179, 0.573, 0.8735], ["Si", 0.553, 0.0156, 0.6972], ["Si", 0.2804, 0.3661, 0.7651], ["Si", 0.869, 0.4784, 0.9037], ["O", 0.3562, 0.3395, 0.9825], ["Zr", 0.6399, 0.135, 0.6114], ["Zr", 0.6995, 0.4414, 0.6379], ["O", 0.937, 0.4178, 0.4914], ["O", 0.0413, 0.5512, 0.5742], ["O", 0.5608, 0.3343, 0.6166], ["O", 0.4349, 0.431, 0.4994], ["O", 0.1722, 0.2064, 0.8898], ["Si", 0.3179, 0.3757, 0.5206], ["O", 0.6457, 0.0341, 0.5512], ["O", 0.8839, 0.7683, 0.7511], ["O", 0.9589, 0.0003, 0.9146], ["O", 0.0335, 0.9338, 0.7462], ["Si", 0.3053, 0.6036, 0.6275], ["O", 0.076, 0.8395, 0.6477], ["O", 0.4601, 0.8994, 0.8716], ["Si", 0.6652, 0.6238, 0.7011], ["O", 0.5344, 0.6685, 0.485], ["O", 0.0877, 0.738, 0.7861], ["O", 0.979, 0.0238, 0.5369], ["O", 0.8375, 0.3018, 0.7927], ["O", 0.5402, 0.1727, 0.9804], ["O", 0.0506, 0.8263, 0.9398], ["Si", 0.5811, 0.8774, 0.8484], ["Zr", 0.0756, 0.076, 0.88], ["O", 0.8367, 0.6314, 0.5593], ["O", 0.4349, 0.929, 0.5892], ["O", 0.2229, 0.9462, 0.6099], ["O", 0.2945, 0.6012, 0.5791], ["O", 0.0891, 0.0879, 0.4694], ["O", 0.0719, 0.626, 0.974], ["Zr", 0.4274, 0.5777, 0.7065], ["O", 0.2853, 0.9125, 0.7813], ["Zr", 0.5201, 0.8126, 0.6173], ["O", 0.2332, 0.2035, 0.6175], ["Si", 0.1041, 0.5625, 0.931], ["Si", 0.0642, 0.7019, 0.6598], ["O", 0.2873, 0.2516, 0.5041], ["O", 0.6034, 0.2414, 0.5387], ["O", 0.8885, 0.8841, 0.5861], ["Zr", 0.8433, 0.4507, 0.7545], ["O", 0.8706, 0.9396, 0.4759], ["Si", 0.0548, 0.2947, 0.7268], ["O", 0.9445, 0.3685, 0.7152], ["O", 0.5842, 0.5405, 0.6701], ["O", 0.4054, 0.6909, 0.644], ["Zr", 0.1662, 0.6124, 0.5383], ["Zr", 0.809, 0.9636, 0.538], ["O", 0.515, 0.3251, 0.8317], ["Si", 0.9202, 0.3023, 0.5169], ["O", 0.1239, 0.8841, 0.8649], ["O", 0.8148, 0.1113, 0.5879], ["O", 0.9276, 0.2324, 0.9451], ["O", 0.404, 0.2535, 0.6853], ["O", 0.596, 0.739, 0.8469], ["O", 0.5527, 0.241, 0.7476], ["O", 0.3258, 0.2351, 0.759], ["O", 0.7704, 0.9686, 0.9459], ["O", 0.6593, 0.6668, 0.9776], ["O", 0.4553, 0.1544, 0.6015], ["O", 0.2135, 0.4587, 0.517], ["Si", 0.6943, 0.0266, 0.9096], ["O", 0.6654, 0.9512, 0.6273], ["O", 0.2018, 0.4701, 0.9425], ["Zr", 0.7256, 0.6581, 0.9157], ["O", 0.4423, 0.0603, 0.7257], ["O", 0.5905, 0.1194, 0.6687], ["O", 0.7751, 0.5391, 0.7045], ["O", 0.8036, 0.5191, 0.9464], ["O", 0.3429, 0.7114, 0.7263], ["O", 0.1456, 0.1518, 0.9727], ["O", 0.5665, 0.6434, 0.7349], ["O", 0.6787, 0.4401, 0.7715], ["O", 0.852, 0.4885, 0.6211], ["O", 0.4449, 0.8743, 0.4884], ["Si", 0.1459, 0.7984, 0.904], ["Si", 0.4421, 0.7504, 0.5093], ["Zr", 0.3415, 0.0564, 0.5737], ["O", 0.3696, 0.4086, 0.8869], ["O", 0.6382, 0.5167, 0.5867], ["Zr", 0.2846, 0.3031, 0.9222], ["O", 0.3933, 0.6956, 0.8797], ["O", 0.3474, 0.4824, 0.6484], ["O", 0.747, 0.1498, 0.899], ["O", 0.2711, 0.838, 0.92], ["Si", 0.4316, 0.2017, 0.7301], ["O", 0.8655, 0.9159, 0.6893], ["Si", 0.8609, 0.2275, 0.902], ["O", 0.9506, 0.6793, 0.6315], ["O", 0.9012, 0.8574, 0.9868], ["O", 0.47, 0.5421, 0.8294], ["Zr", 0.1266, 0.8978, 0.798]]}, "definitions": "The barrier for holes is the channel's valence edge less the insulator's, and that for electrons is the insulator's conduction edge less the channel's. By our own rule, the glass's valence edge passes over one filled level for every 20 anions, which in oxides usually puts it 0.2 to 0.7 eV under the highest, and with nitrogen can put it further. Its conduction edge passes over up to as many empty levels that are spread over fewer than ten atoms.", "run_times": ["r²SCAN and HSE06 on the channel's crystal in our DFT code (8 atoms): 322 s on 16 vCPUs (Intel Xeon).", "melt, quench and vibrations of the glass with PET-MAD, 6 runs (105 atoms): 914 to 1,838 s each on 4 vCPUs (AMD EPYC, Intel Xeon).", "r²SCAN relaxation of the glass in our DFT code, 6 runs (105 atoms): 167 to 313 s each on 16 vCPUs (AMD EPYC).", "levels of the glass in our DFT code, once with HSE06 and twice with dielectric-dependent PBE0, 6 runs (105 atoms): 193 to 270 s each on 16 vCPUs (AMD EPYC).", "melt and quench of the insulator on the channel with PET-MAD, 10 runs (250 atoms): 1,016 to 1,370 s each on 16 vCPUs (AMD EPYC).", "r²SCAN relaxation of the stack in our DFT code, 10 runs (250 atoms): 243 to 719 s each on 16 vCPUs (AMD EPYC, Intel Xeon)."]}